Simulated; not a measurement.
{"formula": "FeRh3", "space_group": "P6_3/mmc", "property": "Bader charges", "method": {"name": "r²SCAN, with Bader's analysis of the density", "program": "our DFT code", "known_error": "In our tests on over 100 crystals, our DFT code's and VASP's mean charges of an element differed by 0.01 e in the median, and by about 0.3 e at most, in perchlorates, where our DFT code's match a calculation with all the electrons."}, "notes": ["A Bader charge is not an oxidation state: in a salt it's usually smaller, and in an alloy it also counts how the atoms share the space.", "Our own script averages the atoms' charges, and gives any maximum of the density on a bond between two like atoms of a non-metal or metalloid to those atoms.", "Electrons between the atoms, as in an electride, count as an atom's unless the density has a maximum there.", "The remaining notes are on the crystal's structure and ground state.", "r²SCAN puts the magnetic metals Cr, Fe and Co too low in energy beside many of their compounds, so one that has been made can seem unstable, most of all where that element is among its competing phases.", "r²SCAN can give a metal moments that are too large, or that the real one lacks, and can choose the wrong order."], "values": {"mean_charges_e": {"Fe": 0.77, "Rh": -0.26}, "mean_basin_volumes_Å3": {"Fe": 9.9, "Rh": 14.7}}, "structure": {"cell": {"a": 5.366, "c": 4.317}, "sites": [["Fe", "2c", "1/3", "2/3", 0.25], ["Rh", "6h", 0.832, 0.664, 0.25]], "relaxed_in": "r²SCAN", "starting_structure": "a calculated one from the Materials Project"}, "ground_state": {"method": "r²SCAN", "program": "our DFT code", "energy_above_hull_meV_per_atom": 20, "magnetic_order": "antiferromagnetic"}, "run_times": {"this_property": ["Our DFT code, r²SCAN single point with Bader charges (32 atoms, 432 k-points, spin-polarised): 7.5 min on 16 vCPUs (AMD EPYC)."]}}